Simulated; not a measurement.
{"formula": "MnCr3Te8", "space_group": "R-3m", "property": "relaxed structure and formation energy", "method": {"name": "r²SCAN+rVV10", "program": "our DFT code", "known_error": "On layered crystals in our tests, it missed measured formation enthalpies by 0.08 eV per atom and volumes by 1.9% on average. Its competing phases and elements may have used any of our builds. Put on one zero, their energies agreed within 0.13 meV per atom in nine of ten, but about one magnetic run in fifty ended in another state."}, "notes": ["A learned potential took the relaxation's first steps, and DFT finished it. No distortion of lower symmetry was looked for, except any that an order of spins or orbitals brings, so the crystal may be unstable against one.", "The values with spin–orbit coupling rest on a further run, with no atom moved and the spins started along c. All the others leave it out.", "The hull is built from a list of measured and predicted phases of these elements, in the same method. Most of those were relaxed by a learned potential and then loosely by DFT, which in a few left the potential's cell as it was.", "In our tests the cohesive energies of 22 transition metals missed by 0.4 eV per atom on average, and a compound carries its elements' errors in proportion.", "The states at the Fermi level are averaged over about 0.1 eV.", "A label such as Te1 counts that element's sites, in the structure's order.", "r²SCAN+rVV10 can give a metal moments that are too large, or that the real one lacks, and can choose the wrong order."], "structure": {"cell": {"a": 7.603, "c": 19.224}, "sites": [["Mn", "3a", 0, 0, 0], ["Cr", "9e", 0.5, 0, 0], ["Te", "6c", 0, 0, 0.2514], ["Te", "18h", 0.1663, 0.8337, 0.0814]], "relaxed_in": "r²SCAN+rVV10", "before_relaxation": {"source": "a calculated one from the Alexandria database", "space_group": "C2/m", "cell": {"a": 13.148, "b": 7.599, "c": 7.963, "beta": 124.87}, "sites": [["Mn", "2a", 0, 0, 0], ["Cr", "2b", 0, 0.5, 0], ["Cr", "4e", 0.25, 0.25, 0], ["Te", "4i", 0.2494, 0, 0.2405], ["Te", "4i", 0.2493, 0, 0.758], ["Te", "8j", 0.0004, 0.249, 0.2403]]}}, "values": {"formation_energy_eV_per_atom": -0.374, "energy_above_hull_meV_per_atom": 20, "cohesive_energy_eV_per_atom": 3.27, "band_gap_eV": 0.0, "states_at_fermi_level_per_eV_per_atom": 0.36, "unenhanced_sommerfeld_coefficient_mJ_per_K2_per_mol_of_atoms": 0.84, "density_g_per_cm3": 6.38, "volume_Å3_per_atom": 26.74, "magnetic_order": "ferromagnetic", "kind_of_order_is_decided_in_this_method": true, "net_moment_μB_per_formula_unit": 10.72, "formation_energy_with_spin_orbit_eV_per_atom": -0.377, "band_gap_with_spin_orbit_eV": 0.0, "states_at_fermi_level_with_spin_orbit_per_eV_per_atom": 0.38, "dimensions_of_bonding": 2, "is_polar": false, "nearest_neighbours_Å": {"Mn–Te": 2.69, "Cr–Te": 2.7}, "neighbours": {"Mn": "6 Te at 2.69 Å [MnTe₆ octahedron]", "Cr": "6 Te at 2.70 Å [CrTe₆ octahedron]", "Te1": "3 Cr at 2.70 Å", "Te2": "1 Mn at 2.69 Å and 2 Cr at 2.70 Å"}, "shortest_distances_of_other_pairs_Å": {"Mn–Cr": 3.8, "Cr–Cr": 3.8}, "lowest_mixture_of_other_formulas": [{"formula": "MnCrTe4", "space_group": "P2/m", "share_of_atoms": 0.5, "formation_energy_eV_per_atom": -0.407, "structure_is_from": "Alexandria"}, {"formula": "Cr5Te8", "space_group": "C2/m", "share_of_atoms": 0.433, "formation_energy_eV_per_atom": -0.442, "structure_is_from": "the Materials Project"}, {"formula": "Te", "share_of_atoms": 0.067}], "energy_above_that_mixture_meV_per_atom": 20}, "repeats": [{"of": "relaxation and ground state", "report": ["VASP relaxed MnCr₃Te₈ again in r²SCAN+rVV10, from our DFT code's structure but with its own starting spins, with VASP's own PAW files and energies of the elements. Our DFT code's values are in brackets.", "It has space group R-3m, with a = 7.605 Å (7.603 Å), c = 19.312 Å (19.224 Å), and no atom shifted by more than 0.004 Å within the cell.", "Formation energy: −0.373 eV per atom (−0.374).", "Volume: 26.87 Å³ per atom (26.74).", "Gap: 0.00 eV (0.00).", "Net moment: 10.86 μB per formula unit (10.72).", "Largest site moment: 3.52 μB (3.50).", "Magnetism: ferromagnetic, with a net moment of 10.86 μB per formula unit (μ₀M = 0.392 T). The moments within atomic spheres, whose radii are about 0.4 of each atom's shortest bond and so grow with it, are Mn 3.52, Cr 2.97, Te2 −0.19, Te1 −0.18 μB.", "This is the lowest state found from 20 collinear starts. On the structure relaxed from parallel spins, rougher runs with fewer k-points give the states these energies in meV per Mn or Cr atom, by the share of Cr–Mn pairs that are opposed: parallel, 0; none at 3.80 Å, none at 3.82 Å and all at 6.76 Å, +6.0; half at 3.80 Å, 1/4 at 3.82 Å and 1/6 at 6.76 Å, +41; none at 3.80 Å, half at 3.82 Å and 2/3 at 6.76 Å, +47; all at 3.80 Å, half at 3.82 Å and 1/3 at 6.76 Å, +63; Cr opposed to Mn (all at 3.80 Å, all at 3.82 Å and all at 6.76 Å), +73. With each relaxed and with the full k-points, the best other state lies 8.4 meV per Mn or Cr atom higher. The list leaves out further states, from +47 up."], "run_times": {"this_calculation": ["The learned potential PET-OMat, finite-difference Hessian to precondition DFT's relaxation, 4 runs: from 10 s (24 atoms) to 13 s (12 atoms) on 4 vCPUs (AMD EPYC), summing to 47 s."]}}], "notes_on_the_results": {"notes": ["The crystal's relaxation began in space group C2/m with 12 atoms in the primitive cell, and ended within 0.03 Å of the higher symmetry of space group R-3m.", "Through its 6 Te, Mn shares edges with 6 Cr. Through its 6 Te, Cr shares edges with 2 Mn and 4 Cr.", "The strongest bonds, judged by their lengths, form layers, and the shortest contact between those is Te–Te at 3.93 Å.", "The formation energy is relative to antiferromagnetic δ-Mn (lower in r²SCAN+rVV10 than its usual form), antiferromagnetic bcc Cr and trigonal Te.", "Another structure of this formula, one from Alexandria in space group C2/m, is level with the crystal, and has nearly the same volume."]}, "run_times": {"relaxation_and_ground_state": ["The learned potential PET-OMat, first guess at the structure, which DFT may not use (12 atoms): 8 s on 4 vCPUs (AMD EPYC).", "Our DFT code, r²SCAN+rVV10 single point (12 atoms, 3×3×3 k-mesh, spin-polarised): 22 s on 4 vCPUs (AMD EPYC).", "Our DFT code, r²SCAN+rVV10 single point, 14 runs (spin-polarised, light settings): from 12 s (12 atoms, 5×5×5 k-mesh) to 67 s (48 atoms, 50 k-points) on 16 vCPUs (AMD EPYC), summing to 5.5 min.", "Our DFT code, r²SCAN+rVV10 relaxation, 8 runs (spin-polarised): from 33 s (12 atoms, 5×5×5 k-mesh, 5 steps) to 1.7 min (24 atoms, 160 k-points, 4 steps) on 16 vCPUs (AMD EPYC), summing to 7.2 min.", "Our DFT code, r²SCAN+rVV10 single point with band energies (12 atoms, 320 k-points, bands at 239 k-points, spin-polarised): 81 s on 16 vCPUs (AMD EPYC).", "Our DFT code, r²SCAN+rVV10 single point with density of states (12 atoms, 4×4×4 k-mesh, 8×8×8 k-mesh for the density of states, spin-polarised): 35 s on 16 vCPUs (AMD EPYC).", "Our DFT code, r²SCAN+rVV10+SOC single point with density of states (12 atoms, 4×4×4 k-mesh, 8×8×8 k-mesh for the density of states): 90 s on 16 vCPUs (AMD EPYC).", "Together these used 4.3 vCPU-hours."]}}